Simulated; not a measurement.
{"formula": "CsKIBr", "space_group": "R3m", "property": "band gap", "method": {"name": "HSE06, without phonons or spin–orbit coupling, but for the values that name the coupling", "program": "dft"}, "notes": ["The change that spin–orbit coupling makes to the gap is from HSE06 made self-consistent with it."], "structure": {"cell": {"a": 4.981, "c": 24.999}, "sites": [["Cs", "3a", 0, 0, 0], ["K", "3a", 0, 0, 0.4885], ["I", "3a", 0, 0, 0.235], ["Br", "3a", 0, 0, 0.7531]], "relaxed_in": "r²SCAN+rVV10", "starting_structure": "a calculated one from the Alexandria database"}, "values": {"band_gap_eV": 4.91, "gap_type": "direct", "valence_top_at": "Γ", "conduction_bottom_at": "Γ", "least_direct_gap_eV": 4.91, "band_gap_with_spin_orbit_eV": 4.58, "least_direct_gap_with_spin_orbit_eV": 4.58}, "ground_state": {"method": "r²SCAN+rVV10", "program": "dft", "energy_above_hull_meV_per_atom": 41, "band_gap_eV": 4.35, "band_gap_with_spin_orbit_eV": 4.05, "magnetic_order": "none"}, "notes_on_the_results": {"on_the_method": {"known_error": "In our tests on ten ionic halides to which it gave 4 to 6 eV, HSE06 was 1.1 to 2.6 eV narrower than the measured band gap."}}, "run_times": {"this_property": ["HSE06 single point, 2 runs (4 atoms): 7 s (32 k-points) and 7 s (25 k-points) on 16 vCPUs (Intel Xeon).", "HSE06+SOC single point (4 atoms, 25 k-points): 51 s on 16 vCPUs (Intel Xeon).", "Together these used 17 vCPU-minutes."]}}